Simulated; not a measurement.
{"formula": "LaIr2Ga9", "space_group": "P6/mmm", "property": "magnetic moments under pressure", "method": {"name": "r²SCAN, from cells of slightly less and more volume with the shape and atoms relaxed, at 0 K", "program": "dft", "known_error": "In our tests of r²SCAN on three strongly magnetic metals, the net moment's fall with pressure was within 12% of the measured one in two of them, but three times too small in YFe₂, and in 29 crystals whose d ln m/d ln V was 1 or more, another meta-GGA found no magnetic order in half, and typically differed by a factor of two in the rest."}, "notes": ["The values leave out spin–orbit coupling."], "caution": "The crystal's structure or ground state is in some doubt; see the notes after the results.", "structure": {"cell": {"a": 8.121, "c": 3.875}, "sites": [["La", "1a", 0, 0, 0], ["Ir", "2c", "1/3", "2/3", 0], ["Ga", "3f", 0.5, 0, 0], ["Ga", "6m", 0.2011, 0.4022, 0.5]], "relaxed_in": "r²SCAN", "starting_structure": "a calculated one from the Alexandria database"}, "values": {"log_moment_slope_with_log_volume": null, "hydrostatic_bulk_modulus_GPa": 93.1}, "ground_state": {"method": "r²SCAN", "program": "dft", "energy_above_hull_meV_per_atom": 100, "magnetic_order": "ferromagnetic", "kind_of_order_is_decided_in_this_method": false}, "notes_on_the_results": {"notes": ["With 2% less and more volume (steps of 0.02 in ln V), and the shape and atoms relaxed, in the same magnetic order, the pressure changes by +1.92 and −1.80 GPa, which is a bulk modulus of 93.1 GPa. Each 1% of volume changes a by 0.21% and c by 0.58%.", "The moments are too weak for a slope, at 0.020 μB per atom. From the squeezed cell to the stretched one, the integral of the spin density's size is 0.000, 0.020 and 0.020 μB per atom.", "The remaining notes are on the crystal's structure and ground state.", "The magnetic order is undecided, since the lowest states are too close to rank with confidence. DFT often gives a metal weak moments that the real one lacks, so this one's may not be real."]}, "run_times": {"this_property": ["r²SCAN relaxation in a fixed cell, 8 runs (12 atoms, 468 k-points, spin-polarised): from 16 s (1 step) to 75 s (2 steps) on 16 vCPUs (Intel Xeon), summing to 4.9 min."]}}